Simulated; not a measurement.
{"formula": "MgHf2TiN4", "space_group": "Imma", "property": "orbital make-up of the electronic states", "method": {"name": "r²SCAN, with Löwdin's projections of the states", "program": "our DFT code", "known_error": "In our tests on 61 crystals, our DFT code and VASP agreed within 0.05 eV on a centre and 1 point on a share nine times in ten, but another choice of orbitals often changes a share by 10 to 60% of itself, and typically moves a centre by 0.1 eV, or by 0.3 for an early metal's d and 0.7 for a metal's p."}, "notes": ["Our DFT code projects the states on free atoms' orbitals, made orthogonal by Löwdin's method, and our own script averages over energy, so counts and shares are approximate.", "A shell's centre is the mean energy of the middle 80% of its filled states, over all its element's atoms, and its marks are the means around their 10% and 90% points. Its count includes its share of the bonds, so a formally empty shell has one too.", "What a shell has below the lowest energy that is counted, as in the 2s bands of N, O and F, is left out, so its count can be short.", "Energies are from the Fermi level, and states are counted down to −12 eV. A shell may have gaps between its marks, so its centre is a mean and needn't be a level. Weight in a distant band can pull a mark far out, and the centre too.", "Densities of states are of both spins, and are converged to about 5%, except beside narrow peaks and in dips. Those at the Fermi level are averaged over about 0.1 eV, so beside a steep edge they take in its tail.", "The rest of the states lies in shells that aren't named, such as most elements' outer s, or in no orbital, as between the atoms. Most metals' empty p shells aren't projected on, so their neighbours' counts and shares take in part of that weight.", "These states are calculated without spin–orbit coupling, which would split Hf 5d."], "structure": {"cell": {"a": 6.249, "b": 6.255, "c": 8.831}, "sites": [["Mg", "4a", 0, 0, 0], ["Hf", "4b", 0, 0, 0.5], ["Hf", "4c", 0.25, 0.25, 0.25], ["Ti", "4d", 0.25, 0.25, 0.75], ["N", "8h", 0, 0.0041, 0.751], ["N", "8i", 0.2479, 0.25, 0.5023]], "relaxed_in": "r²SCAN", "starting_structure": "a calculated one from the Alexandria database"}, "values": {"filled_shells": {"Hf 5d": {"electrons_per_atom": 2.2, "centre_eV": -5.06, "lower_mark_eV": -7.3, "upper_mark_eV": -1.2}, "Ti 3d": {"electrons_per_atom": 2.5, "centre_eV": -3.58, "lower_mark_eV": -6.5, "upper_mark_eV": -0.3}, "N 2p": {"electrons_per_atom": 4.3, "centre_eV": -5.03, "lower_mark_eV": -7.0, "upper_mark_eV": -3.3}}, "states_at_the_fermi_level_per_eV_per_atom": 0.27, "mean_states_per_eV_per_atom_in_ranges_from_the_fermi_level": {"−1.5 to 0 eV": 0.15, "−0.3 to 0 eV": 0.23, "0 to 0.3 eV": 0.27, "0 to 1.5 eV": 0.38}, "shares_at_the_fermi_level_percent": {"Ti 3d": 51, "Hf 5d": 29, "N 2p": 17, "the rest": 3}, "states_at_the_fermi_level_per_eV_per_atom_of_its_element": {"Hf 5d": 0.3, "Ti 3d": 1.09, "N 2p": 0.091}}, "ground_state": {"method": "r²SCAN", "program": "our DFT code", "energy_above_hull_meV_per_atom": 51, "magnetic_order": "none"}, "notes_on_the_results": {"notes": ["Within 1.5 eV of the Fermi level the density of states, per eV and atom and averaged over about 0.1 eV, is highest (0.50) at +0.95 eV. Within 1.5 eV of the Fermi level it is lowest (0.068) at the lower end of that range."]}, "run_times": {"this_property": ["Our DFT code, r²SCAN single point with density of states (16 atoms, 8×8×8 k-mesh, 15×15×15 k-mesh for the density of states): 1.7 min on 16 vCPUs (Intel Xeon)."]}}